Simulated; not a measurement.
{"series": "The resistivity of Cl paired with a vacancy or a displaced atom in conductors for wiring (those whose own defects typically add over 60 µΩ·cm per at.%)", "what_changes": "the conductor, and the pair", "about": "These values are gathered from the members' own records, and the series may have further members that aren't given here. A pair of members is compared in the methods that have both. The methods disagree on it if two put it in opposite orders, each by more than any stated margin, and it's otherwise too close to tell if one is within that margin. Signs are counted likewise. A percentage is null where the mean size is within the margin. Agreement between methods doesn't show that they're right.", "quantities": [{"quantity": "the added resistivity in the dilute limit, in µΩ·cm per at.%, as a mean over directions", "methods_and_checks": ["The cold residual resistivity of a lone relaxed defect, by plane-wave PAW DFT, with no spin–orbit coupling. This method passed its lab check on elemental metals. The main method differed from the measured residual resistivities of 67 solutes and vacancies, in 12 elemental metals, by 30% on average, where our limit for passing is 35%. The 6 vacancies were off by a factor of 1.6 on average (5 too high), and the 12 solutes in cobalt by a factor of 1.6 on average (11 too low). The worst was a magnetic solute, too low by a factor of 4.9 in r²SCAN, but within a quarter in three other functionals. The main method differed from 6 less certain values, among them Ru's only two, by a factor of 2.3 on average. We found no measurement for Rh, Ir or a compound."], "members": [{"member": "Al6Re: Cl near the Al site 8f, with its atom gone and one or more others displaced", "note": "Defects add very much in this crystal, as they do in semimetals. The value is only the slope at vanishing concentration, with the pure, cold crystal's Fermi level. A whole at.% would shift and blur the bands, and may add far less, as it may at room temperature. A host atom has moved 1.09 Å from its site, so the method is less reliable for it.", "r²SCAN": 66.6, "PBEsol": 66.8, "RPBE": 68.5, "LAK": 64.0}, {"member": "Ti5Si3: Cl on one of Si's sites, near Si on the Ti site 4d", "note": "Defects add very much in this crystal, as they do in semimetals. The value is only the slope at vanishing concentration, with the pure, cold crystal's Fermi level. A whole at.% would shift and blur the bands, and may add far less, as it may at room temperature. In r²SCAN it lies 1.7 eV above two separate defects, Cl between the sites and a vacancy on the Ti site 4d, so it's probably only metastable against parting into those.", "r²SCAN": 94.8, "PBEsol": 91.1, "RPBE": 96.2, "LAK": 97.4}], "agreement": {"margin": 0.1, "all methods": {"on_each_member's_sign": {"agree": 2, "disagree": 0}, "on_each_pair's_order": {"agree": 1, "disagree": 0}}, "PBEsol against r²SCAN": {"on_each_member's_sign": {"agree": 2, "disagree": 0}, "on_each_pair's_order": {"agree": 1, "disagree": 0}, "mean_difference": -1.75, "mean_absolute_difference_as_percent_of_the_mean_size": 2.4, "mean_absolute_difference_in_changes_between_members_as_percent_of_their_mean_size": 13.8}, "RPBE against r²SCAN": {"on_each_member's_sign": {"agree": 2, "disagree": 0}, "on_each_pair's_order": {"agree": 1, "disagree": 0}, "mean_difference": 1.65, "mean_absolute_difference_as_percent_of_the_mean_size": 2.0, "mean_absolute_difference_in_changes_between_members_as_percent_of_their_mean_size": 1.8}, "LAK against r²SCAN": {"on_each_member's_sign": {"agree": 2, "disagree": 0}, "on_each_pair's_order": {"agree": 1, "disagree": 0}, "mean_difference": 0.0, "mean_absolute_difference_as_percent_of_the_mean_size": 3.2, "mean_absolute_difference_in_changes_between_members_as_percent_of_their_mean_size": 18.4}}}]}